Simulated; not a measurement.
{"material": "amorphous SiO₂/largely crystalline HfO₂ with an oxide layer of 75% Ge and 25% B", "family": "dipole layers between amorphous silica and largely crystalline hafnia", "design": {"dopant": "Ge", "codopant": "B", "share": 25}, "added_cations_1e14_per_cm2": {"B": 1.81, "Ge": 5.44}, "method": "Learned potentials made this structure. NEP89 quenched the two films, and PET-MAD relaxed them, and then, with every mass set to 25 u, melted the middle of the stack at 5000 K, held it at 3200 K for 4.5 ps, cooled it to 1400 K in 9 ps and then to 100 K, and relaxed it. r²SCAN at 500 eV (PAW, Γ point, dipole correction) then relaxed it for up to 12 steps, towards 0.12 eV/Å. Atoms tagged 0 stayed where the potentials put them, and those tagged 2 moved as one body. The undoped stacks' and crystalline oxides' values were calculated beforehand in the DFT code, with the same PAW files. A threshold shift is the vacuum step of a blank, which is the same stack with a layer of HfO₂, less this stack's.", "check_against_measurements": "This method missed its check: for six elements, differences between mean shifts were 0.32 V off, where 0.25 was allowed and predicting no change gives 0.44. That supports a large change's direction, and not its size. The other quantities are unchecked. No measured shift was compared for B. No measured shift was compared for Ge.", "limits": "There is no silicon channel, gate metal or fixed charge, and the layer was put at the interface by hand. The potentials have no explicit long-range electrostatics. PET-MAD's energies favour large dipoles more than r²SCAN's do, so it probably exaggerates differences between layers. The slab's free faces can set its gap. The melt's height is fixed by an assumed volume for each oxide, which the added thickness mostly repeats.", "note": "This is one small glass. Its step scatters from glass to glass by 0.6 to 1.2 V, depending on the layer, so only the mean of many is a prediction. A state's shares are as the DFT code divides it among the atoms, and another division would give other shares.", "zero_of_the_shifts": "The blank only adds HfO₂ to HfO₂, which should shift nothing, yet its vacuum step lies 0.26 ± 0.05 V from that of the stack with no layer, for an unknown cause. So the zero of these shifts is unsure by about that much, and those from the blank were mostly more negative than the measured ones. This layer's mean shift is negative from the blank and positive from the stack with no layer, so the calculation doesn't show which way it moves a threshold.", "threshold_shift_of_all_cells_V": {"mean": -0.161, "standard_error": 0.087, "cells": 124, "mean_from_the_stack_with_no_layer": 0.099}, "r2SCAN": {"vacuum_step_hafnia_less_silica_eV": -1.174, "slab_gap_eV": 4.234, "highest_filled_state_shares": {"O": 0.95, "Si": 0.0, "Hf": 0.05, "B": 0.0, "Ge": 0.0}, "lowest_empty_state_shares": {"O": 0.6, "Si": 0.04, "Hf": 0.08, "B": 0.01, "Ge": 0.26}, "threshold_shift_V": -0.191, "largest_force_left_eV_per_angstrom": 0.11, "dopants": {"B": {"effective_coordination_number": 2.96, "oxygen_bond_angstrom": 1.369, "share_of_its_oxygens_on_Si": 0.0, "share_of_its_oxygens_on_Hf": 0.5}, "Ge": {"effective_coordination_number": 4.13, "oxygen_bond_angstrom": 1.759, "share_of_its_oxygens_on_Si": 0.19, "share_of_its_oxygens_on_Hf": 0.48}}, "Si_O_Si_bridges": 44, "oxygens_on_one_Si": 8, "O_O_bonds": 0}, "structure_from_the_learned_potentials": {"cell_angstrom": [10.5, 10.5, 29.0], "elements": "O O O O O Si Si O Si Si Si Si O O O O O O Si O O O Si O Si Si O Si Si O O O O O O Si O O O O Si O O O O Si Si Si O O O Si Si Si O O O O O O O Si O O O Si O O Si Si O O Hf O O O Hf Hf O O O O Hf O O Hf O O Hf O Hf O O O Hf O O O O O Hf Hf O O O O O O O Hf O O O O O O O Hf Hf Hf Hf O O O O O Hf O O Hf Hf O O Hf Hf O O Hf Hf O Hf Hf O O O B Ge B O O Ge O O O O Ge O O O O O Ge Ge O O O Ge", "tags": "00011101110100101100001110110011101000110001010010101100001001111000111112211211212111211122221112222112222221121112112221112222221211211211122111111111111111111111111", "positions_angstrom": [[0.65, 7.372, 8.621], [7.923, 1.244, 8.85], [8.606, 9.774, 5.837], [5.628, 6.076, 13.135], [2.691, 9.726, 10.932], [7.977, 6.572, 9.942], [7.054, 9.508, 6.279], [6.694, 6.531, 10.874], [8.312, 2.765, 9.242], [5.277, 6.429, 11.574], [3.577, 5.791, 7.212], [3.033, 8.22, 11.49], [9.646, 9.429, 8.144], [1.666, 3.479, 5.285], [8.908, 7.869, 10.096], [0.365, 2.667, 7.383], [10.313, 3.866, 12.122], [2.757, 5.964, 14.919], [6.63, 6.561, 7.015], [2.725, 1.775, 6.906], [2.504, 6.864, 6.612], [7.392, 6.573, 8.459], [4.65, 2.77, 13.398], [1.171, 1.589, 11.172], [6.699, 5.022, 13.813], [6.426, 0.661, 8.587], [5.731, 0.662, 10.037], [9.366, 5.182, 12.066], [10.016, 9.482, 6.576], [9.395, 3.806, 5.512], [9.834, 2.857, 9.808], [8.926, 5.361, 10.487], [4.618, 7.897, 11.339], [0.58, 0.2, 6.393], [7.072, 0.836, 12.353], [1.262, 1.297, 7.396], [8.175, 3.65, 7.825], [7.003, 2.709, 5.586], [7.19, 2.886, 10.514], [4.24, 5.32, 10.951], [0.353, 3.848, 6.236], [1.536, 0.612, 8.825], [5.041, 6.431, 7.303], [4.884, 2.224, 11.89], [3.737, 4.37, 6.466], [2.564, 4.375, 14.739], [5.783, 1.675, 5.895], [3.136, 2.977, 5.901], [8.061, 4.99, 12.964], [4.432, 2.27, 5.168], [6.018, 3.57, 13.738], [7.929, 3.869, 6.238], [2.752, 5.455, 10.253], [1.439, 0.159, 10.383], [6.676, 9.743, 7.852], [6.801, 7.912, 6.11], [5.627, 1.62, 7.529], [6.175, 0.134, 5.453], [2.247, 6.939, 10.804], [0.434, 5.36, 6.853], [0.163, 8.031, 6.16], [10.171, 8.506, 9.344], [0.276, 9.518, 10.46], [2.807, 8.165, 13.094], [3.394, 3.82, 13.454], [0.928, 6.899, 7.066], [2.892, 5.455, 8.643], [7.207, 5.324, 6.128], [6.259, 1.682, 11.21], [0.55, 3.105, 10.877], [1.757, 4.171, 10.51], [0.404, 9.14, 13.715], [7.462, 4.008, 16.882], [1.474, 0.177, 21.819], [10.218, 8.282, 23.829], [2.022, 9.181, 18.688], [6.849, 7.519, 18.297], [3.221, 1.594, 22.303], [8.56, 3.139, 18.544], [4.917, 8.92, 18.981], [6.722, 0.224, 23.774], [1.003, 3.993, 14.724], [10.219, 6.842, 22.306], [4.841, 7.624, 15.406], [7.773, 5.586, 18.087], [1.509, 5.198, 19.607], [4.969, 7.957, 22.016], [6.725, 6.446, 20.18], [1.392, 0.316, 19.653], [7.088, 5.219, 15.358], [4.97, 9.43, 23.404], [8.481, 5.428, 21.82], [3.22, 0.224, 23.776], [8.467, 7.954, 22.018], [5.009, 4.983, 19.652], [3.192, 1.092, 20.185], [6.71, 1.105, 20.102], [6.716, 8.283, 23.832], [4.97, 2.708, 22.012], [6.722, 5.473, 23.775], [4.97, 4.18, 23.403], [0.884, 2.69, 16.213], [0.902, 1.588, 18.12], [10.223, 5.473, 23.779], [3.22, 5.475, 23.777], [3.221, 8.284, 23.83], [8.481, 0.177, 21.82], [1.472, 5.427, 21.82], [10.222, 0.222, 23.777], [0.186, 7.977, 18.625], [10.12, 1.482, 20.178], [8.471, 2.706, 22.017], [0.693, 4.034, 17.863], [10.291, 4.106, 20.198], [6.0, 9.376, 14.317], [1.47, 7.955, 22.019], [7.532, 8.919, 19.47], [3.451, 7.658, 18.458], [3.219, 6.845, 22.305], [6.718, 6.844, 22.306], [1.471, 9.43, 23.405], [8.612, 0.388, 17.667], [10.25, 9.53, 19.766], [3.212, 6.714, 20.158], [4.975, 0.181, 21.819], [10.222, 3.033, 23.827], [8.471, 9.428, 23.405], [6.719, 3.034, 23.828], [1.473, 2.705, 22.015], [1.473, 4.179, 23.404], [8.427, 0.093, 19.637], [3.223, 3.033, 23.829], [2.496, 8.734, 15.722], [8.184, 4.786, 19.912], [6.72, 1.596, 22.304], [10.356, 6.69, 20.076], [3.197, 4.162, 19.593], [8.474, 4.179, 23.404], [4.958, 0.291, 19.594], [10.491, 8.928, 16.491], [4.733, 2.338, 16.5], [10.222, 1.592, 22.303], [4.972, 5.43, 21.818], [1.18, 0.853, 15.427], [6.797, 2.073, 16.206], [9.417, 8.05, 16.281], [8.314, 1.184, 16.181], [5.876, 8.547, 15.428], [10.097, 6.56, 12.603], [2.996, 3.459, 16.084], [9.605, 7.988, 13.476], [5.587, 3.847, 17.576], [9.31, 2.663, 16.058], [4.499, 1.701, 14.585], [1.658, 6.632, 18.08], [7.386, 10.098, 13.535], [6.53, 3.837, 20.169], [8.97, 7.648, 17.506], [9.053, 7.526, 15.098], [8.508, 0.195, 14.76], [4.483, 0.971, 17.792], [3.293, 7.587, 14.641], [10.276, 2.85, 18.924], [6.632, 8.545, 16.533], [5.014, 6.427, 18.134], [8.252, 8.797, 12.729], [1.068, 9.658, 15.253]]}, "structure_after_r2SCAN": {"cell_angstrom": [10.5, 10.5, 29.0], "elements": "O O O O O Si Si O Si Si Si Si O O O O O O Si O O O Si O Si Si O Si Si O O O O O O Si O O O O Si O O O O Si Si Si O O O Si Si Si O O O O O O O Si O O O Si O O Si Si O O Hf O O O Hf Hf O O O O Hf O O Hf O O Hf O Hf O O O Hf O O O O O Hf Hf O O O O O O O Hf O O O O O O O Hf Hf Hf Hf O O O O O Hf O O Hf Hf O O Hf Hf O O Hf Hf O Hf Hf O O O B Ge B O O Ge O O O O Ge O O O O O Ge Ge O O O Ge", "tags": "00011101110100101100001110110011101000110001010010101100001001111000111112211211212111211122221112222112222221121112112221112222221211211211122111111111111111111111111", "positions_angstrom": [[0.65, 7.372, 8.621], [7.923, 1.244, 8.85], [8.606, 9.774, 5.837], [5.565, 6.143, 13.077], [2.609, 9.799, 10.968], [7.894, 6.63, 9.965], [7.054, 9.508, 6.279], [6.565, 6.776, 10.823], [8.253, 2.784, 9.238], [5.177, 6.549, 11.564], [3.577, 5.791, 7.212], [2.86, 8.282, 11.538], [9.646, 9.429, 8.144], [1.666, 3.479, 5.285], [8.92, 7.852, 10.11], [0.365, 2.667, 7.383], [10.208, 3.922, 12.112], [2.371, 5.894, 14.793], [6.63, 6.561, 7.015], [2.725, 1.775, 6.906], [2.504, 6.864, 6.612], [7.392, 6.573, 8.459], [4.29, 2.797, 13.296], [1.082, 1.651, 11.152], [6.464, 4.985, 13.772], [6.426, 0.661, 8.587], [5.678, 0.687, 10.014], [9.102, 5.106, 12.117], [10.016, 9.482, 6.576], [9.395, 3.806, 5.512], [9.762, 2.914, 9.809], [8.714, 5.354, 10.539], [4.448, 7.989, 11.48], [0.58, 0.2, 6.393], [6.863, 0.992, 12.384], [1.262, 1.297, 7.396], [8.175, 3.65, 7.825], [7.003, 2.709, 5.586], [7.075, 2.926, 10.441], [4.172, 5.417, 10.936], [0.353, 3.848, 6.236], [1.536, 0.612, 8.825], [5.041, 6.431, 7.303], [4.725, 2.376, 11.784], [3.737, 4.37, 6.466], [2.124, 4.304, 14.608], [5.783, 1.675, 5.895], [3.136, 2.977, 5.901], [7.77, 4.652, 12.882], [4.432, 2.27, 5.168], [5.526, 3.679, 13.876], [7.929, 3.869, 6.238], [2.681, 5.509, 10.246], [1.37, 0.214, 10.388], [6.676, 9.743, 7.852], [6.801, 7.912, 6.11], [5.627, 1.62, 7.529], [6.175, 0.134, 5.453], [2.147, 6.985, 10.794], [0.434, 5.36, 6.853], [0.163, 8.031, 6.16], [10.165, 8.506, 9.346], [0.224, 9.553, 10.453], [2.441, 8.24, 13.103], [2.95, 3.752, 13.31], [0.928, 6.899, 7.066], [2.892, 5.455, 8.643], [7.207, 5.324, 6.128], [6.108, 1.775, 11.166], [0.467, 3.175, 10.878], [1.669, 4.241, 10.502], [0.059, 9.056, 13.826], [6.878, 4.139, 16.842], [0.74, 0.306, 21.783], [9.484, 8.412, 23.793], [1.283, 9.257, 18.691], [6.088, 7.696, 18.248], [2.487, 1.723, 22.267], [7.961, 3.324, 18.442], [4.156, 9.006, 18.906], [5.988, 0.353, 23.738], [0.56, 3.954, 14.664], [9.485, 6.972, 22.27], [4.48, 7.626, 15.163], [7.053, 5.767, 18.034], [0.851, 5.287, 19.587], [4.236, 8.086, 21.98], [5.991, 6.622, 20.144], [0.679, 0.39, 19.651], [6.937, 5.294, 15.262], [4.236, 9.559, 23.368], [7.747, 5.558, 21.784], [2.486, 0.354, 23.74], [7.733, 8.084, 21.982], [4.325, 5.172, 19.661], [2.493, 1.16, 20.128], [5.993, 1.256, 20.078], [5.982, 8.412, 23.796], [4.236, 2.838, 21.976], [5.988, 5.602, 23.739], [4.237, 4.309, 23.367], [0.471, 2.683, 16.214], [0.243, 1.626, 18.108], [9.489, 5.603, 23.743], [2.487, 5.604, 23.741], [2.487, 8.414, 23.794], [7.748, 0.306, 21.784], [0.739, 5.556, 21.784], [9.489, 0.352, 23.741], [-0.555, 8.083, 18.661], [9.417, 1.615, 20.14], [7.737, 2.835, 21.981], [0.196, 4.06, 17.838], [9.624, 4.213, 20.13], [5.632, 9.441, 14.171], [0.736, 8.084, 21.983], [6.715, 9.121, 19.429], [2.696, 7.756, 18.347], [2.485, 6.974, 22.269], [5.984, 6.973, 22.27], [0.737, 9.559, 23.369], [8.037, 0.502, 17.689], [9.513, 9.625, 19.813], [2.493, 6.839, 20.106], [4.241, 0.31, 21.783], [9.488, 3.162, 23.791], [7.737, 9.558, 23.369], [5.985, 3.163, 23.792], [0.739, 2.835, 21.979], [0.739, 4.308, 23.368], [7.714, 0.23, 19.634], [2.489, 3.162, 23.793], [2.046, 8.544, 15.848], [7.551, 4.981, 19.839], [5.986, 1.725, 22.268], [9.524, 6.76, 20.057], [2.543, 4.278, 19.606], [7.74, 4.308, 23.368], [4.271, 0.38, 19.548], [9.957, 8.957, 16.537], [4.306, 2.318, 16.339], [9.488, 1.722, 22.267], [4.238, 5.559, 21.782], [0.886, 0.78, 15.55], [6.374, 2.153, 16.123], [8.802, 8.187, 16.293], [7.877, 1.255, 16.162], [5.401, 8.654, 15.295], [9.646, 6.519, 12.767], [2.564, 3.4, 15.947], [9.182, 8.016, 13.53], [4.993, 3.954, 17.295], [8.955, 2.639, 16.016], [4.113, 1.655, 14.409], [0.891, 6.716, 18.087], [7.065, 10.171, 13.498], [5.874, 4.023, 20.038], [8.252, 7.87, 17.5], [8.438, 7.69, 15.101], [8.124, 0.19, 14.804], [3.943, 1.068, 17.728], [2.871, 7.534, 14.611], [9.65, 2.947, 18.855], [5.954, 8.783, 16.507], [4.282, 6.534, 18.061], [7.977, 8.922, 12.653], [0.66, 9.596, 15.38]]}, "run_times": ["melt and quench of 2 cells with the learned potential PET-MAD, 64 runs (167 atoms): 2,628 to 5,734 s each on 4 vCPUs (AMD EPYC, Intel Xeon).", "r²SCAN relaxation, 127 runs (167 atoms): 89 to 947 s each on 16 vCPUs (AMD EPYC, Intel Xeon).", "HSE06 single point, 4 runs (167 atoms): 550 to 1,149 s each on 16 vCPUs (AMD EPYC, Intel Xeon)."]}